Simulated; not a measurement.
{"formula": "Nb3Mn8Si", "space_group": "P3m1", "property": "magnetic ground state among collinear orders", "method": {"name": "r²SCAN", "program": "dft", "known_error": "On metals of V to Ni other than oxides and halides in our tests, it told rightly whether a magnet has a net moment or is an antiferromagnet in 82 of 96, made strong magnets' net moments 14% too large on average, and gave moments to 13 of 22 that have no magnetic order. Its competing phases and elements may have used any of our builds. Put on one zero, their energies agreed within 0.13 meV per atom in nine of ten, but about one magnetic run in fifty ended in another state."}, "notes": ["The moments are spins alone, and a site's is that within a sphere whose radius is about 0.4 of its atom's shortest bond.", "A label such as Nb1 counts that element's sites, in the structure's order.", "Plain r²SCAN's moments in the antiferromagnetic metals that we tested were about right where the measured ones are large, but 1 to 2 μB too high where those are about 2 μB or less. Plain r²SCAN also gives moments, small or large, to many metals that have no magnetic order."], "caution": "Some of these results are doubtful; see the notes after them.", "structure": {"cell": {"a": 4.924, "c": 7.883}, "sites": [["Nb", "1a", 0, 0, 0], ["Nb", "1a", 0, 0, 0.3704], ["Nb", "1b", "1/3", "2/3", 0.5158], ["Mn", "1c", "2/3", "1/3", 0.4266], ["Mn", "1c", "2/3", "1/3", 0.9322], ["Mn", "3d", 0.494, 0.506, 0.1792], ["Mn", "3d", 0.8375, 0.1625, 0.6861], ["Si", "1b", "1/3", "2/3", 0.8704]], "relaxed_in": "r²SCAN", "starting_structure": "a calculated one from the Materials Project"}, "values": {"magnetic_order": "antiferromagnetic", "kind_of_order_is_decided_in_this_method": true, "net_moment_μB_per_formula_unit": 0.0, "site_moments_μB": {"Nb1": [0.19, -0.19], "Nb2": [0.2, -0.2], "Nb3": [0.11, -0.11], "Mn1": [2.59, -2.59], "Mn2": [2.76, -2.76], "Mn3": [2.71, -2.71, 2.58, -2.58], "Mn4": [2.54, -2.54, 2.47, -2.47]}, "list_of_orders": [{"order": "the ground state's order (spins opposed in 2/3 of the Mn3–Mn3 pairs at 2.37 Å, all of the Mn2–Mn4 pairs at 2.43 Å, all of the Mn2–Mn3 pairs at 2.44 Å and all of the Mn1–Mn3 pairs at 2.44 Å)", "energy_meV_per_magnetic_atom": -106}, {"order": "spins opposed in none of the Mn3–Mn3 pairs at 2.37 Å, all of the Mn2–Mn4 pairs at 2.43 Å, none of the Mn2–Mn3 pairs at 2.44 Å and all of the Mn1–Mn3 pairs at 2.44 Å", "energy_meV_per_magnetic_atom": -38}, {"order": "spins opposed in none of the Mn3–Mn3 pairs at 2.37 Å, all of the Mn2–Mn4 pairs at 2.43 Å, all of the Mn2–Mn3 pairs at 2.44 Å and all of the Mn1–Mn3 pairs at 2.44 Å", "energy_meV_per_magnetic_atom": -34}, {"order": "spins opposed in none of the Mn3–Mn3 pairs at 2.37 Å, all of the Mn2–Mn4 pairs at 2.43 Å, all of the Mn2–Mn3 pairs at 2.44 Å and none of the Mn1–Mn3 pairs at 2.44 Å", "energy_meV_per_magnetic_atom": 0}]}, "ground_state": {"method": "r²SCAN", "program": "dft", "energy_above_hull_meV_per_atom": 150}, "notes_on_the_results": {"notes": ["By their coarse meshes of k-points, the list's energies can be several meV off.", "Spins are opposed in 2/3 of the Mn3–Mn3 pairs at 2.37 Å and in 2/3 of the Mn4–Mn4 pairs at 2.40 Å.", "This is the lowest state found from 67 collinear starts. The list's distances and energies, per Mn, are from rougher runs with fewer k-points, on one structure close to the final one. With the two compared states relaxed and with the full k-points, this state lies 71 meV per Mn below the state that parallel spins led to. Some spins of a parallel start turned over by themselves, so there is no relaxed parallel state to compare with. The list leaves out further states, from −24 up.", "By our own fit to the orders' energies, the couplings compete. So a non-collinear order, which this search leaves out, is likely to be lower.", "In its magnetic order, a distortion strains the crystal by up to 1.0% and shifts atoms by up to 0.09 Å, which is averaged out in the structure that is given."]}}